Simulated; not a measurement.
{"series": "X–H → H in one of that atom's back bonds (X is the site's own atom), at the dangling bond that H112 leaves in a stack of SiO₂ on relaxed Si₀.₇₅Ge₀.₂₅(001), and in stacks of the same bonding, by the channel's share of Ge", "what_changes": "the channel's share of Ge", "about": "These values are gathered from the members' own records, and the series may have further members that aren't given here. A pair of members is compared in the methods that have both. The methods disagree on it if two put it in opposite orders, each by more than any stated margin, and it's otherwise too close to tell if one is within that margin. Signs are counted likewise. A percentage is null where the mean size is within the margin. Agreement between methods doesn't show that they're right.", "quantities": [{"quantity": "the barrier from the start, in eV", "methods_and_checks": [{"for": ["50%: a dangling bond on Ge, backed by two Si and one Ge, with Si₀.₅Ge₀.₅"], "about": "Plane-wave PAW DFT, with waves that fade out about a cutoff of 510 eV and end at 561, the one k-point (¼, ¼, ¼) and 0.01 eV of Gaussian smearing. A learned potential proposed each route, and r²SCAN and HSE06 each relaxed its ends and its elastic band, unless a member's note says otherwise. The other hybrids are single points on HSE06's path, and the other functionals on r²SCAN's. Each member has its own lowest route, so the partner atoms can differ, as well as what the series changes. A route has a start and an end. Each is this route's own local minimum, with the reactants or the products side by side, and their lowest form can lie well under it. Against 10 measured activation energies of H₂'s reaction with dangling bonds and of the H's loss, with zero-point terms, HSE06 was 0.35 eV off on average (16% of their size). That missed our marks, but beat predicting no change between like cases. The others' mean misses were: HISS 0.36 eV (17%), r²SCAN 0.39 eV (18%). At the Si and Ge of a channel, its barriers counted from H₂ in the gas were on average 0.33 eV too low (21%), and its energies to free an H atom 0.48 eV too high (18%). Some of the measured barriers count from H₂ dissolved in the oxide, which could move that first error by 0.1 eV (6%) either way. Those are all in Si, SiGe, SiC or SiO₂, and no other material's, passivant's or step's energy was checked."}, {"for": ["75%: a dangling bond on Ge, backed by two Ge and one Si, with Si₀.₂₅Ge₀.₇₅"], "about": "Plane-wave PAW DFT, with waves that fade out about a cutoff of 510 eV and end at 561, the one k-point (¼, ¼, ¼) and 0.01 eV of Gaussian smearing. A learned potential proposed each route, and r²SCAN and HSE06 each relaxed its ends and its elastic band, unless a member's note says otherwise. The other hybrids are single points on HSE06's path, and the other functionals on r²SCAN's. Each member has its own lowest route, so the partner atoms can differ, as well as what the series changes. A route has a start and an end. Each is this route's own local minimum, with the reactants or the products side by side, and their lowest form can lie well under it. Against 10 measured activation energies of H₂'s reaction with dangling bonds and of the H's loss, with zero-point terms, HSE06 was 0.35 eV off on average (16% of their size). That missed our marks, but beat predicting no change between like cases. The others' mean misses were: HISS 0.36 eV (17%), r²SCAN 0.39 eV (18%). At the Si and Ge of a channel, its barriers counted from H₂ in the gas were on average 0.33 eV too low (21%), and its energies to free an H atom 0.48 eV too high (18%). Some of the measured barriers count from H₂ dissolved in the oxide, which could move that first error by 0.1 eV (6%) either way. Those are all in Si, SiGe, SiC or SiO₂, and no other material's, passivant's or step's energy was checked. On SiO₂ on relaxed Si₀.₂₅Ge₀.₇₅(001): The alloy's order has two planes of pure Ge and two of half Ge in turn, which a trend with depth will follow."}], "members": [{"member": "50%: a dangling bond on Ge, backed by two Si and one Ge, with Si₀.₅Ge₀.₅", "note": "In r²SCAN another route's end, with the products placed otherwise, lies 0.49 eV under this one's, so the barrier from there is that much higher.", "HSE06": 1.49, "HISS": 1.66, "r²SCAN": 1.41, "RPBE": 1.29}, {"member": "75%: a dangling bond on Ge, backed by two Ge and one Si, with Si₀.₂₅Ge₀.₇₅", "note": "In r²SCAN another route's end, with the products placed otherwise, lies 0.53 eV under this one's, so the barrier from there is that much higher.", "HSE06": 1.45, "HISS": 1.63, "r²SCAN": 1.38, "RPBE": 1.24}], "agreement": {"margin": 0.05, "all methods": {"on_each_member's_sign": {"agree": 2, "disagree": 0}, "on_each_pair's_order": {"agree": 0, "disagree": 0, "too_close_to_tell": 1}}, "HISS against HSE06": {"on_each_member's_sign": {"agree": 2, "disagree": 0}, "on_each_pair's_order": {"agree": 0, "disagree": 0, "too_close_to_tell": 1}, "mean_difference": 0.175, "mean_absolute_difference_as_percent_of_the_mean_size": 11.9, "mean_absolute_difference_in_changes_between_members_as_percent_of_their_mean_size": null}, "r²SCAN against HSE06": {"on_each_member's_sign": {"agree": 2, "disagree": 0}, "on_each_pair's_order": {"agree": 0, "disagree": 0, "too_close_to_tell": 1}, "mean_difference": -0.075, "mean_absolute_difference_as_percent_of_the_mean_size": 5.1, "mean_absolute_difference_in_changes_between_members_as_percent_of_their_mean_size": null}, "RPBE against HSE06": {"on_each_member's_sign": {"agree": 2, "disagree": 0}, "on_each_pair's_order": {"agree": 0, "disagree": 0, "too_close_to_tell": 1}, "mean_difference": -0.205, "mean_absolute_difference_as_percent_of_the_mean_size": 13.9, "mean_absolute_difference_in_changes_between_members_as_percent_of_their_mean_size": null}}}, {"quantity": "the reverse barrier, in eV", "methods_and_checks": [{"for": ["50%: a dangling bond on Ge, backed by two Si and one Ge, with Si₀.₅Ge₀.₅"], "about": "Plane-wave PAW DFT, with waves that fade out about a cutoff of 510 eV and end at 561, the one k-point (¼, ¼, ¼) and 0.01 eV of Gaussian smearing. A learned potential proposed each route, and r²SCAN and HSE06 each relaxed its ends and its elastic band, unless a member's note says otherwise. The other hybrids are single points on HSE06's path, and the other functionals on r²SCAN's. Each member has its own lowest route, so the partner atoms can differ, as well as what the series changes. A route has a start and an end. Each is this route's own local minimum, with the reactants or the products side by side, and their lowest form can lie well under it. Against 10 measured activation energies of H₂'s reaction with dangling bonds and of the H's loss, with zero-point terms, HSE06 was 0.35 eV off on average (16% of their size). That missed our marks, but beat predicting no change between like cases. The others' mean misses were: HISS 0.36 eV (17%), r²SCAN 0.39 eV (18%). At the Si and Ge of a channel, its barriers counted from H₂ in the gas were on average 0.33 eV too low (21%), and its energies to free an H atom 0.48 eV too high (18%). Some of the measured barriers count from H₂ dissolved in the oxide, which could move that first error by 0.1 eV (6%) either way. Those are all in Si, SiGe, SiC or SiO₂, and no other material's, passivant's or step's energy was checked."}, {"for": ["75%: a dangling bond on Ge, backed by two Ge and one Si, with Si₀.₂₅Ge₀.₇₅"], "about": "Plane-wave PAW DFT, with waves that fade out about a cutoff of 510 eV and end at 561, the one k-point (¼, ¼, ¼) and 0.01 eV of Gaussian smearing. A learned potential proposed each route, and r²SCAN and HSE06 each relaxed its ends and its elastic band, unless a member's note says otherwise. The other hybrids are single points on HSE06's path, and the other functionals on r²SCAN's. Each member has its own lowest route, so the partner atoms can differ, as well as what the series changes. A route has a start and an end. Each is this route's own local minimum, with the reactants or the products side by side, and their lowest form can lie well under it. Against 10 measured activation energies of H₂'s reaction with dangling bonds and of the H's loss, with zero-point terms, HSE06 was 0.35 eV off on average (16% of their size). That missed our marks, but beat predicting no change between like cases. The others' mean misses were: HISS 0.36 eV (17%), r²SCAN 0.39 eV (18%). At the Si and Ge of a channel, its barriers counted from H₂ in the gas were on average 0.33 eV too low (21%), and its energies to free an H atom 0.48 eV too high (18%). Some of the measured barriers count from H₂ dissolved in the oxide, which could move that first error by 0.1 eV (6%) either way. Those are all in Si, SiGe, SiC or SiO₂, and no other material's, passivant's or step's energy was checked. On SiO₂ on relaxed Si₀.₂₅Ge₀.₇₅(001): The alloy's order has two planes of pure Ge and two of half Ge in turn, which a trend with depth will follow."}], "members": [{"member": "50%: a dangling bond on Ge, backed by two Si and one Ge, with Si₀.₅Ge₀.₅", "note": "In r²SCAN another route's end, with the products placed otherwise, lies 0.49 eV under this one's, so the barrier from there is that much higher.", "HSE06": 0.07, "HISS": 0.1, "r²SCAN": 0.05, "RPBE": 0.07}, {"member": "75%: a dangling bond on Ge, backed by two Ge and one Si, with Si₀.₂₅Ge₀.₇₅", "note": "In r²SCAN another route's end, with the products placed otherwise, lies 0.53 eV under this one's, so the barrier from there is that much higher.", "HSE06": 0.11, "HISS": 0.15, "r²SCAN": 0.09, "RPBE": 0.09}], "agreement": {"margin": 0.05, "all methods": {"on_each_member's_sign": {"agree": 1, "disagree": 0, "too_close_to_tell": 1}, "on_each_pair's_order": {"agree": 0, "disagree": 0, "too_close_to_tell": 1}}, "HISS against HSE06": {"on_each_member's_sign": {"agree": 2, "disagree": 0}, "on_each_pair's_order": {"agree": 0, "disagree": 0, "too_close_to_tell": 1}, "mean_difference": 0.035, "mean_absolute_difference_as_percent_of_the_mean_size": 38.9, "mean_absolute_difference_in_changes_between_members_as_percent_of_their_mean_size": null}, "r²SCAN against HSE06": {"on_each_member's_sign": {"agree": 1, "disagree": 0, "too_close_to_tell": 1}, "on_each_pair's_order": {"agree": 0, "disagree": 0, "too_close_to_tell": 1}, "mean_difference": -0.02, "mean_absolute_difference_as_percent_of_the_mean_size": 22.2, "mean_absolute_difference_in_changes_between_members_as_percent_of_their_mean_size": null}, "RPBE against HSE06": {"on_each_member's_sign": {"agree": 2, "disagree": 0}, "on_each_pair's_order": {"agree": 0, "disagree": 0, "too_close_to_tell": 1}, "mean_difference": -0.01, "mean_absolute_difference_as_percent_of_the_mean_size": 11.1, "mean_absolute_difference_in_changes_between_members_as_percent_of_their_mean_size": null}}}, {"quantity": "the reaction energy, in eV", "methods_and_checks": [{"for": ["50%: a dangling bond on Ge, backed by two Si and one Ge, with Si₀.₅Ge₀.₅"], "about": "Plane-wave PAW DFT, with waves that fade out about a cutoff of 510 eV and end at 561, the one k-point (¼, ¼, ¼) and 0.01 eV of Gaussian smearing. A learned potential proposed each route, and r²SCAN and HSE06 each relaxed its ends and its elastic band, unless a member's note says otherwise. The other hybrids are single points on HSE06's path, and the other functionals on r²SCAN's. Each member has its own lowest route, so the partner atoms can differ, as well as what the series changes. A route has a start and an end. Each is this route's own local minimum, with the reactants or the products side by side, and their lowest form can lie well under it. Against 10 measured activation energies of H₂'s reaction with dangling bonds and of the H's loss, with zero-point terms, HSE06 was 0.35 eV off on average (16% of their size). That missed our marks, but beat predicting no change between like cases. The others' mean misses were: HISS 0.36 eV (17%), r²SCAN 0.39 eV (18%). At the Si and Ge of a channel, its barriers counted from H₂ in the gas were on average 0.33 eV too low (21%), and its energies to free an H atom 0.48 eV too high (18%). Some of the measured barriers count from H₂ dissolved in the oxide, which could move that first error by 0.1 eV (6%) either way. Those are all in Si, SiGe, SiC or SiO₂, and no other material's, passivant's or step's energy was checked."}, {"for": ["75%: a dangling bond on Ge, backed by two Ge and one Si, with Si₀.₂₅Ge₀.₇₅"], "about": "Plane-wave PAW DFT, with waves that fade out about a cutoff of 510 eV and end at 561, the one k-point (¼, ¼, ¼) and 0.01 eV of Gaussian smearing. A learned potential proposed each route, and r²SCAN and HSE06 each relaxed its ends and its elastic band, unless a member's note says otherwise. The other hybrids are single points on HSE06's path, and the other functionals on r²SCAN's. Each member has its own lowest route, so the partner atoms can differ, as well as what the series changes. A route has a start and an end. Each is this route's own local minimum, with the reactants or the products side by side, and their lowest form can lie well under it. Against 10 measured activation energies of H₂'s reaction with dangling bonds and of the H's loss, with zero-point terms, HSE06 was 0.35 eV off on average (16% of their size). That missed our marks, but beat predicting no change between like cases. The others' mean misses were: HISS 0.36 eV (17%), r²SCAN 0.39 eV (18%). At the Si and Ge of a channel, its barriers counted from H₂ in the gas were on average 0.33 eV too low (21%), and its energies to free an H atom 0.48 eV too high (18%). Some of the measured barriers count from H₂ dissolved in the oxide, which could move that first error by 0.1 eV (6%) either way. Those are all in Si, SiGe, SiC or SiO₂, and no other material's, passivant's or step's energy was checked. On SiO₂ on relaxed Si₀.₂₅Ge₀.₇₅(001): The alloy's order has two planes of pure Ge and two of half Ge in turn, which a trend with depth will follow."}], "members": [{"member": "50%: a dangling bond on Ge, backed by two Si and one Ge, with Si₀.₅Ge₀.₅", "note": "In r²SCAN another route's end, with the products placed otherwise, lies 0.49 eV under this one's, so the barrier from there is that much higher.", "HSE06": 1.41, "HISS": 1.56, "r²SCAN": 1.36, "RPBE": 1.22}, {"member": "75%: a dangling bond on Ge, backed by two Ge and one Si, with Si₀.₂₅Ge₀.₇₅", "note": "In r²SCAN another route's end, with the products placed otherwise, lies 0.53 eV under this one's, so the barrier from there is that much higher.", "HSE06": 1.35, "HISS": 1.49, "r²SCAN": 1.29, "RPBE": 1.15}], "agreement": {"margin": 0.05, "all methods": {"on_each_member's_sign": {"agree": 2, "disagree": 0}, "on_each_pair's_order": {"agree": 1, "disagree": 0}}, "HISS against HSE06": {"on_each_member's_sign": {"agree": 2, "disagree": 0}, "on_each_pair's_order": {"agree": 1, "disagree": 0}, "mean_difference": 0.145, "mean_absolute_difference_as_percent_of_the_mean_size": 10.5, "mean_absolute_difference_in_changes_between_members_as_percent_of_their_mean_size": 16.7}, "r²SCAN against HSE06": {"on_each_member's_sign": {"agree": 2, "disagree": 0}, "on_each_pair's_order": {"agree": 1, "disagree": 0}, "mean_difference": -0.055, "mean_absolute_difference_as_percent_of_the_mean_size": 4.0, "mean_absolute_difference_in_changes_between_members_as_percent_of_their_mean_size": 16.7}, "RPBE against HSE06": {"on_each_member's_sign": {"agree": 2, "disagree": 0}, "on_each_pair's_order": {"agree": 1, "disagree": 0}, "mean_difference": -0.195, "mean_absolute_difference_as_percent_of_the_mean_size": 14.1, "mean_absolute_difference_in_changes_between_members_as_percent_of_their_mean_size": 16.7}}}, {"quantity": "the top's height over the separated reactants, with the site neutral, any molecule in the gas and any carrier at the band edge of the material that each member names, in eV", "methods_and_checks": [{"for": ["50%: a dangling bond on Ge, backed by two Si and one Ge, with Si₀.₅Ge₀.₅"], "about": "Plane-wave PAW DFT, with waves that fade out about a cutoff of 510 eV and end at 561, the one k-point (¼, ¼, ¼) and 0.01 eV of Gaussian smearing. A learned potential proposed each route, and r²SCAN and HSE06 each relaxed its ends and its elastic band, unless a member's note says otherwise. The other hybrids are single points on HSE06's path, and the other functionals on r²SCAN's. Each member has its own lowest route, so the partner atoms can differ, as well as what the series changes. A route has a start and an end. Each is this route's own local minimum, with the reactants or the products side by side, and their lowest form can lie well under it. Against 10 measured activation energies of H₂'s reaction with dangling bonds and of the H's loss, with zero-point terms, HSE06 was 0.35 eV off on average (16% of their size). That missed our marks, but beat predicting no change between like cases. The others' mean misses were: HISS 0.36 eV (17%), r²SCAN 0.39 eV (18%). At the Si and Ge of a channel, its barriers counted from H₂ in the gas were on average 0.33 eV too low (21%), and its energies to free an H atom 0.48 eV too high (18%). Some of the measured barriers count from H₂ dissolved in the oxide, which could move that first error by 0.1 eV (6%) either way. Those are all in Si, SiGe, SiC or SiO₂, and no other material's, passivant's or step's energy was checked."}, {"for": ["75%: a dangling bond on Ge, backed by two Ge and one Si, with Si₀.₂₅Ge₀.₇₅"], "about": "Plane-wave PAW DFT, with waves that fade out about a cutoff of 510 eV and end at 561, the one k-point (¼, ¼, ¼) and 0.01 eV of Gaussian smearing. A learned potential proposed each route, and r²SCAN and HSE06 each relaxed its ends and its elastic band, unless a member's note says otherwise. The other hybrids are single points on HSE06's path, and the other functionals on r²SCAN's. Each member has its own lowest route, so the partner atoms can differ, as well as what the series changes. A route has a start and an end. Each is this route's own local minimum, with the reactants or the products side by side, and their lowest form can lie well under it. Against 10 measured activation energies of H₂'s reaction with dangling bonds and of the H's loss, with zero-point terms, HSE06 was 0.35 eV off on average (16% of their size). That missed our marks, but beat predicting no change between like cases. The others' mean misses were: HISS 0.36 eV (17%), r²SCAN 0.39 eV (18%). At the Si and Ge of a channel, its barriers counted from H₂ in the gas were on average 0.33 eV too low (21%), and its energies to free an H atom 0.48 eV too high (18%). Some of the measured barriers count from H₂ dissolved in the oxide, which could move that first error by 0.1 eV (6%) either way. Those are all in Si, SiGe, SiC or SiO₂, and no other material's, passivant's or step's energy was checked. On SiO₂ on relaxed Si₀.₂₅Ge₀.₇₅(001): The alloy's order has two planes of pure Ge and two of half Ge in turn, which a trend with depth will follow."}], "members": [{"member": "50%: a dangling bond on Ge, backed by two Si and one Ge, with Si₀.₅Ge₀.₅", "note": "In r²SCAN another route's end, with the products placed otherwise, lies 0.49 eV under this one's, so the barrier from there is that much higher.", "HSE06": 1.49, "HISS": 1.65, "r²SCAN": 1.41, "RPBE": 1.29}, {"member": "75%: a dangling bond on Ge, backed by two Ge and one Si, with Si₀.₂₅Ge₀.₇₅", "note": "In r²SCAN another route's end, with the products placed otherwise, lies 0.53 eV under this one's, so the barrier from there is that much higher.", "HSE06": 1.45, "HISS": 1.63, "r²SCAN": 1.38, "RPBE": 1.24}], "agreement": {"margin": 0.05, "all methods": {"on_each_member's_sign": {"agree": 2, "disagree": 0}, "on_each_pair's_order": {"agree": 0, "disagree": 0, "too_close_to_tell": 1}}, "HISS against HSE06": {"on_each_member's_sign": {"agree": 2, "disagree": 0}, "on_each_pair's_order": {"agree": 0, "disagree": 0, "too_close_to_tell": 1}, "mean_difference": 0.17, "mean_absolute_difference_as_percent_of_the_mean_size": 11.6, "mean_absolute_difference_in_changes_between_members_as_percent_of_their_mean_size": null}, "r²SCAN against HSE06": {"on_each_member's_sign": {"agree": 2, "disagree": 0}, "on_each_pair's_order": {"agree": 0, "disagree": 0, "too_close_to_tell": 1}, "mean_difference": -0.075, "mean_absolute_difference_as_percent_of_the_mean_size": 5.1, "mean_absolute_difference_in_changes_between_members_as_percent_of_their_mean_size": null}, "RPBE against HSE06": {"on_each_member's_sign": {"agree": 2, "disagree": 0}, "on_each_pair's_order": {"agree": 0, "disagree": 0, "too_close_to_tell": 1}, "mean_difference": -0.205, "mean_absolute_difference_as_percent_of_the_mean_size": 13.9, "mean_absolute_difference_in_changes_between_members_as_percent_of_their_mean_size": null}}}]}